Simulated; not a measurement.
{"formula": "Ba2MgBi2", "space_group": "Cmc2_1", "property": "large polarons", "method": {"name": "r²SCAN+rVV10, by Fröhlich's model and Feynman's solution of it, from the band masses, the Born charges and the vibrations at Γ, with the response to a field in r²SCAN", "program": "dft", "known_error": "In our tests on six simple semiconductors and halides, the electrons' coupling lay within 20% of the value that follows from measurements in five (listed by Devreese, arXiv:cond-mat/0004497) and was half of it in CuCl (whose measured phonon we took from memory), and holes, edges of d or f bands and compounds of Pb, Bi or Po weren't tested."}, "notes": ["Spin–orbit coupling is left out. Where an edge is made of the levels of Bi, other than s levels, it can change that carrier's mass severalfold, and the other values change with the mass.", "Masses are in electron masses, at the polar phonons' energy from each band edge, and α is the Fröhlich coupling. The model leaves out short-range forces, which can trap a carrier whatever its α.", "Here k is in the reciprocal vectors of the cell that is given.", "The remaining notes are on the crystal's structure and ground state.", "The ground state's two gaps alone don't show whether spin–orbit coupling has inverted the bands.", "Without spin–orbit coupling, the gap in r²SCAN+rVV10 of a compound of Pb, Bi or Po can be far wider than the real one, as it is in PbTe and Bi₂Te₃.", "With spin–orbit coupling a gap in r²SCAN+rVV10 is usually too narrow, unless the bands are inverted, so it needn't be nearer the real one than the gap without."], "caution": "Some of these results are doubtful; see the notes after them.", "values": {"electron_frohlich_coupling": 0.407, "electron_polaron_binding_meV": 6.4, "electron_polaron_mass_m_e": 0.14, "hole_frohlich_coupling": 0.68, "hole_polaron_binding_meV": 11, "hole_polaron_mass_m_e": 0.34, "mean_longitudinal_polar_phonon_meV": 16}, "structure": {"cell": {"a": 4.996, "b": 18.659, "c": 8.538}, "sites": [["Ba", "4a", 0, 0.0325, 0], ["Ba", "4a", 0, 0.205, 0.3254], ["Mg", "4a", 0, 0.4076, 0.148], ["Bi", "4a", 0, 0.1686, 0.7278], ["Bi", "4a", 0, 0.4372, 0.7929]], "relaxed_in": "r²SCAN+rVV10", "starting_structure": "a calculated one from the Open Quantum Materials Database"}, "ground_state": {"method": "r²SCAN+rVV10", "program": "dft", "energy_above_hull_meV_per_atom": 0, "magnetic_order": "none"}, "notes_on_the_results": {"notes": ["ε∞ is 10.08 and ε₀ is 16.2, and 1/ε∞ − 1/ε₀, as a mean over directions, is 0.0373. The longitudinal polar modes that screen most lie between 13 and 28 meV.", "Electrons, at Γ: the conductivity mass is 0.13, and α uses ⟨√m⟩² = 0.13. Summed over the polar modes, α is 0.41, and with a mean phonon of 16 meV the length √(ħ/2mω) is 42.6 Å. The polaron is bound by 6.4 meV, and its mass is 0.14. Another valley at the zone-boundary point k = (0, 1, 0), 0.05 eV further from the gap, is left out.", "Holes, at Γ: the conductivity mass is 0.29, and α uses ⟨√m⟩² = 0.36. Summed over the polar modes, α is 0.68, and with a mean phonon of 15 meV the length √(ħ/2mω) is 26.1 Å. The polaron is bound by 10.6 meV, and its mass is 0.34. With the band's anisotropy, the coupling is taken to add to the polaron's mass as α = 0.90 would in a round band. By direction and band, the masses run from about 0.11 to 0.86 or more, so one mass stands for them only roughly.", "With so narrow a calculated gap, ε∞ and a light band's mass can be far off, and the polarons' values with them.", "Spin–orbit coupling may invert the bands, and these values, which leave it out, could then be far off."]}, "run_times": {"this_property": ["r²SCAN+rVV10 finite-difference Γ-point phonons with their ground state (10 atoms, 60 k-points): 62 s on 16 vCPUs (AMD EPYC).", "r²SCAN DFPT permittivity and Born charges with their ground state (10 atoms, 60 k-points, 540-point k-mesh for the density and further k-points of its own for the field's response): 2.7 min on 16 vCPUs (AMD EPYC).", "r²SCAN+rVV10 single point with band energies (10 atoms, 60 k-points, bands at 56 k-points): 19 s on 16 vCPUs (Intel Xeon).", "r²SCAN+rVV10 single point with band energies, 5 runs (10 atoms, 60 k-points): from 19 s to 37 s (both of those: bands at 11 k-points) on 4 vCPUs (Intel Xeon), summing to 2.2 min.", "Together these used 73 vCPU-minutes."]}}